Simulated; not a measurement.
{"material": "amorphous Zn₆₉Ga₁₉Sn₁₂ oxide", "nominal_atomic_percent": {"Ga": 8.58, "O": 54.85, "Sn": 5.42, "Zn": 31.15}, "how_its_cells_were_made": "The learned potential PET-MAD-S 1.6 cooled 6 melts of about 100 atoms (starting temperature 2800 to 3400 K) at 61 to 220 K/ps, with its pressure corrected to DFT's, to 45% of their starting temperature, and then to 300 K in a few ps. VASP, in r²SCAN+rVV10 without spin, then relaxed each glass's atoms and volume at 0 K. Springs kept the hot anions from pairing. So fast a quench leaves more disorder than a real glass has, and the composition may really crystallise or unmix.", "cells": 6, "density": {"method": "The volume that VASP's r²SCAN+rVV10 gave after the learned potential's quench.", "known_error": "It was 4% from the measured density (root mean square) in 45 oxide glasses and dense films.", "g_per_cm3": 5.71}, "thermal_conductivity": {"method": "Calculated by the harmonic theory of Allen and Feldman, in r²SCAN+rVV10 without spin, by our plane-wave PAW DFT code. That relaxed each cell's atoms again at its volume, to 0.003 eV/Å, and found its force constants by perturbation theory, at 500 eV and Γ. They were interpolated to 4×4×4 wavevectors, with the long-ranged forces of the Born charges. A mode's diffusivity sums its couplings to the others by the heat flux, and we gave that sum's delta function a Gaussian's standard deviation of 0.93 to 1 meV, which is four spacings of the lower half of the modes. The modes have Bose–Einstein statistics, and the structure is frozen at every temperature. Anharmonicity, the long free paths of sound waves, any electrons' heat and a film's interfaces are left out.", "known_error": "It usually reads low, and it failed its check on films. For about 55 bulk oxide glasses at room temperature, it gave a median 0.8 of the measured value, and 0.65 to 1.1 for eight in ten. About a quarter of those were measured as diffusivities, which we multiplied by our own heat capacities. For 19 oxide and nitride films the median was 0.8 too, but that range was 0.5 to 1.6, and it predicted the changes between one laboratory's films no better than assuming none. In–Zn and In–Ga–Zn oxides read 0.45 to 0.75, and no oxide of Hf or Zr could be checked. Other temperatures are nearly unchecked, and the cold values can be much lower still, as Si₃N₄'s was at 100 K.", "numerical_tests": "In tests on three to fourteen oxide cells each, other k-points, a higher cutoff or HSE06 moved the value at 300 K by under 2%. Twice the atoms moved Al₂O₃'s by 2%, and SiO₂'s by −1 ± 8%. VASP's force constants, with our own sum, agreed within 3% in two cells.", "at_300_k_w_per_m_k": 0.791, "its_standard_error_over_the_cells": 0.02, "by_cell_at_300_k_w_per_m_k": {"1": 0.819, "2": 0.767, "3": 0.838, "4": 0.834, "5": 0.755, "6": 0.732}, "thermal_diffusivity_at_300_k_mm2_per_s": 0.293, "by_temperature_w_per_m_k": {"100 K": 0.468, "150 K": 0.602, "200 K": 0.69, "250 K": 0.75, "300 K": 0.791, "400 K": 0.84, "500 K": 0.867, "600 K": 0.882}}, "minimum_thermal_conductivity": {"method": "Cahill and Pohl's formula, for comparison, with the speeds of sound from Voigt's averages of VASP's r²SCAN+rVV10 elastic constants. For those a learned potential proposed how the ions follow a strain.", "known_error": "For about 75 oxides and nitrides, the value at 300 K was a median 1.0 times the measured one, and 0.7 to 1.6 for eight in ten. Such cells' Young's moduli average about a fifth under the measured ones, so the speeds are probably a tenth low.", "longitudinal_and_transverse_speeds_km_per_s": [5.22, 2.57], "at_300_k_w_per_m_k": 0.97, "at_high_temperature_w_per_m_k": 1.1}, "thermodynamics": {"method": "Our harmonic sums over the same r²SCAN+rVV10 modes of our DFT code, at constant volume.", "known_error": "They weren't checked against measurements. They leave out anharmonicity, expansion, the glass transition and the configurational entropy.", "heat_capacity_j_per_g_k": {"100 K": 0.219, "150 K": 0.312, "200 K": 0.383, "250 K": 0.435, "300 K": 0.472, "400 K": 0.519, "500 K": 0.545, "600 K": 0.561}, "vibrational_entropy_at_300_k_j_per_k_and_mole_of_atoms": 22.2, "zero_point_energy_mev_per_atom": 61.8}, "vibrations": {"method": "Our sums over the same harmonic r²SCAN+rVV10 modes and Allen–Feldman diffusivities of our DFT code, with the cells pooled. A participation ratio is 1 where all atoms share a mode's energy equally.", "known_error": "They weren't checked against measurements. In four cells of various glasses, VASP's wavenumbers agreed within about 5 cm⁻¹ (root mean square). So small a cell describes the lowest band poorly, and overstates a localised mode's participation ratio.", "columns": ["per cent of the modes", "their mean diffusivity in mm²/s", "per cent of the conductivity at 300 K", "their mean participation ratio at Γ", "per cent of the infrared intensity at Γ, by the Born charges of every cell"], "by_wavenumber_per_cm": {"0 to 50": [1.7, 0.835, 6.2, 0.16, 0.2], "50 to 100": [10.0, 0.428, 18.3, 0.3, 1.4], "100 to 150": [13.5, 0.378, 21.5, 0.35, 2.0], "150 to 200": [10.0, 0.368, 15.0, 0.38, 3.5], "200 to 250": [8.5, 0.302, 10.2, 0.4, 5.1], "250 to 300": [7.5, 0.217, 6.2, 0.37, 6.4], "300 to 350": [6.0, 0.154, 3.3, 0.27, 10.3], "350 to 400": [5.4, 0.183, 3.3, 0.22, 13.7], "400 to 450": [5.8, 0.195, 3.5, 0.22, 16.4], "450 to 500": [6.2, 0.209, 3.7, 0.23, 13.6], "500 to 550": [6.0, 0.208, 3.3, 0.24, 8.0], "550 to 600": [5.8, 0.187, 2.6, 0.21, 6.5], "600 to 650": [5.5, 0.154, 1.8, 0.16, 5.4], "650 to 700": [4.4, 0.115, 1.0, 0.12, 4.1], "700 to 750": [2.7, 0.06, 0.3, 0.06, 2.0], "750 to 800": [0.8, 0.026, 0.0, 0.03, 0.9], "800 to 850": [0.2, 0.009, 0.0, 0.01, 0.4]}}, "dielectric_response": {"method": "Perturbation theory in r²SCAN+rVV10 by our DFT code, on a shifted 2×2×2 mesh, with the ions' part from the harmonic modes at Γ. One soft mode can dominate that part in a cell, so these are medians over every cell.", "known_error": "These weren't themselves checked against measurements. In 356 oxide cells both constants were a median 2% above those of a method in VASP, whose static constant erred by about 25% against measured oxides. That one was 1.6 to 1.8 times too high for five of nine films with much La or Zr, and only 0.4 to 0.6 of the four highest measured constants, those of Nb₂O₅, SrTa₂O₆, LaLuO₃ and a bismuth borate.", "electronic_dielectric_constant": 4.1, "static_dielectric_constant": 14.0, "mean_born_charges_e": {"Ga": 2.89, "O": -2.04, "Sn": 3.97, "Zn": 2.12}}, "notes_on_the_results": {"remarks": ["1 of the 6 melts showed Bragg peaks at first, and ended amorphous only when cooled again, faster."]}, "run_times": ["r²SCAN+rVV10 relaxation, perturbation theory with a field and Allen–Feldman sums in our DFT code, 6 runs (95 to 104 atoms): 493 to 750 s each on 16 vCPUs (AMD EPYC)."]}